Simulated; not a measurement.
{"what": "The least recoil energy that knocks H off a surface, as in sputtering and in the ion step of plasma atomic layer etching", "surface": "Si₀.₅Ge₀.₅(100)-(2×1), with one H on each dimer atom, then modified (added HCl: 4 in the cell, or 3.3 per nm²)", "kick": "It's given to the H atom, along the outward normal.", "series": "Other records change the material, its ending, the modifier, its coverage, the kicked atoms or the angle.", "method": "Born–Oppenheimer molecular dynamics in plane-wave PAW DFT, with r²SCAN in VASP, a cutoff of 400 eV and no dipole correction. It has a shifted 2×2 mesh, Gaussian smearing of 0.08 eV, whose free energy it follows, and the PAW files Cl, Ge, H and Si.", "search": "The kicked atoms are given one common velocity, and the rest start still, at 0 K. Velocity Verlet moves them on VASP's forces, with no thermostat and a time step that keeps each move under about 0.1 Å. As bonds stretch, the electrons are solved again from spin-polarised starts, and a lower state is taken. A trial near the threshold then goes back to about where that state became the lower. The energy that it still gains is added to the outward motion of the kicked atoms and their ligands. A trial ends once the leading atom has turned back, or has come clear, with whatever it carries, by 2.5 Å more than the covalent radii's sum and at least 4 Å, or by 0.8 Å less once it's over the whole slab and pulled by under 0.2 eV/Å. One that does neither in 1.6 ps or 700 steps, or that nears the slab's next image, counts as not leaving. One that is clear counts as leaving if it has energy to spare. That is its kinetic energy along the normal, less the binding that remains and the numerical drift of the total energy, of which a hot molecule, or one with atoms that weren't kicked, is charged only its rise's share. The binding comes from the slab and the fragment calculated apart, each neutral and as it stands. Kicks are tried until one that takes it off and one that doesn't lie within 6%. That assumes that a stronger kick never does less, which can fail where the atom runs into others or can take them with it. Where that seemed likely, a weaker kick was tried too.", "limits": "This is one site and one direction, and counts only the first flight. What leaves is taken to be neutral, and the electrons stay in their lowest state that was found. Their total spin is free to change, which a real flight may be too quick for, and would then cost more. There are no vibrations, which would spread the threshold, and no spin–orbit coupling, which would lower it for a heavy open-shell atom. It isn't the ion energy at which sputtering begins, since an ion passes on only part of its energy, and that has to be turned outwards.", "check_against_measurements": "Three thresholds in r²SCAN were checked against electron-beam damage. A threshold's largest part is the energy to free an atom, which was checked by 24 elements' cohesive energies, without zero-point or spin–orbit terms. In r²SCAN those are a mean of 0.36 eV (6%) off, and the differences between elements 0.51 eV (25%), of which 94% have the right sign. The three thresholds meet the marks that were set beforehand, and those differences miss theirs, of 20%. Neither check has a surface of this sort, so it's unchecked.", "slab": "Cl₄Ge₂₈H₂₈Si₂₈, over 122 Å². The slab was cut from the bulk crystal, with 7 atomic layers and an H-capped back. The lowest 2 layers and their H are held. Of the surface before its modification: The alloy is one random arrangement, with each layer half Ge and every dimer Si–Ge, whereas Ge gathers at a real face. The modified layer is the lowest, in r²SCAN+rVV10 in our DFT code, of those that learned potentials proposed after 6,231 trial structures. A plasma leaves a layer that is less ordered, and often thicker. Its lattice is r²SCAN+rVV10's, from our DFT code. Its free atoms were relaxed in r²SCAN in VASP, to a largest force of 0.04 eV/Å.", "threshold_in_r²SCAN": {"eV": 3.25, "between_eV": [3.163, 3.337], "found": "as the middle of those two kicks, to within 2.7%", "the_H_leaves_just_above_it_as": "H", "ratio_to_the_frozen_removal_energy": 1.02}, "the_kicked_atoms": {"about": "In r²SCAN, before the kick. Bonds are judged by distance, up to 1.25 times the covalent radii's sum, but none is counted between a compound's cations, and only one for an H on a non-metal. Bader's charges scatter by about 0.1 e between like atoms, and divide a bond between the host's own atoms unreliably.", "kicked_mass_Da": 1.0, "depth_of_the_H_under_the_highest_atom_Å": 2.1, "bonds_to_the_rest_Å": {"H–Ge": [1.54]}, "Bader_charges_e": {"the_kicked_H": -0.27, "mean_of_the_atoms_that_hold_it": {"Ge": 0.1}}, "the_slab's_gap_on_these_k_points_eV": 1.85}, "frozen_removal_energy": {"about": "The energy to take the kicked atoms far away with every atom frozen, theirs and the slab's, as single points on the r²SCAN structure. The slab and the free atoms are each neutral, and each the lowest that a few starting spins led to. The other methods start from r²SCAN's electronic states, and only rVV10 has long-range dispersion. Nothing relaxes, so it's more than a desorption energy.", "eV": {"r²SCAN": 3.18, "r²SCAN+rVV10": 3.2, "PBEsol": 3.18, "RPBE": 2.96, "HSE06": 3.16}, "the_methods": "agree that it costs energy", "spread_eV": 0.24, "spread_%_of_r²SCAN's": 7.5, "moments_in_r²SCAN_μB": {"free H": 1, "the slab that is left": 1.0}}, "trials_in_r²SCAN": [{"kick_eV": 3.163, "outcome": "the H turned back", "after_fs": 50, "steps_calculated": 38, "highest_rise_Å": 2.25, "gained_by_changes_of_spin_state_eV": 0.02, "drift_of_the_total_energy_%_of_the_kick": 0.0}, {"kick_eV": 3.337, "outcome": "H leaves", "after_fs": 31, "steps_calculated": 34, "highest_rise_Å": 2.84, "kinetic_energy_along_the_normal_eV": 0.12, "binding_that_remains_eV": 0.03, "spare_eV": 0.09, "gained_by_changes_of_spin_state_eV": 0.03, "drift_of_the_total_energy_%_of_the_kick": 0.0}, {"kick_eV": 4.753, "outcome": "H leaves", "after_fs": 12, "steps_calculated": 29, "highest_rise_Å": 2.57, "kinetic_energy_along_the_normal_eV": 1.58, "binding_that_remains_eV": 0.05, "spare_eV": 1.53, "gained_by_changes_of_spin_state_eV": 0.03, "drift_of_the_total_energy_%_of_the_kick": 0.1}], "the_slowest_flight_that_left": {"about": "In r²SCAN, after the kick of 3.337 eV. The rise, the kinetic energy and the pull are along the normal, for the centre of mass of the kicked atoms with any ligands that hung on them, less any that have broken away. Their moment is that within the PAW spheres, which hold only part of it.", "columns": ["fs", "rise_Å", "kinetic_energy_eV", "the_cell's_potential_energy_eV", "pull_back_eV_per_Å", "moment_μB"], "rows": [[2.26, 0.53, 2.31, 1.03, 2.71, 0.0], [5.26, 1.05, 1.0, 2.31, 2.21, 0.0], [9.77, 1.56, 0.45, 2.83, 0.69, 0.33], [16.15, 2.05, 0.23, 3.05, 0.27, 0.36], [24.37, 2.52, 0.14, 3.13, 0.1, 0.38]], "hardest_pull_eV_per_Å": 2.71, "at_a_rise_of_Å": 0.53, "as_H_comes_clear": {"angle_from_the_normal_deg": 30, "kinetic_energy_of_its_sideways_motion_eV": 0.04, "kinetic_energy_of_the_slab_eV": 0.02, "largest_move_of_an_atom_of_the_slab_Å": 0.06}}, "least_energy_of_a_particle_that_could_give_the_kick": {"about": "By the kinematics of one elastic head-on collision, from the r²SCAN threshold. They hold only for one direct hit from behind the atom, as by an electron that has crossed a thin foil, and aren't thresholds for a plasma's ions.", "an_ion_eV": {"He": 5.06, "Ne": 17.9, "Ar": 33.8, "Kr": 69.2, "Xe": 107.0}, "an_electron_keV": 1.49}, "tests_of_the_method": {"The frozen removal energy in r²SCAN on a Γ-centred 3×3 mesh": {"eV": 3.18, "difference_eV": 0.0, "difference_%": 0.0}}, "structure": {"about": "In Å, with atoms counted from 0.", "cell": [[11.067, 0.0, 0.0], [0.0, 11.067, 0.0], [0.0, 0.0, 26.7]], "symbols": ["Si", "Si", "Ge", "Si", "Ge", "Si", "Ge", "Ge", "Ge", "Si", "Ge", "Si", "Si", "Si", "Ge", "Ge", "H", "H", "H", "H", "H", "H", "H", "H", "H", "H", "H", "H", "H", "H", "H", "H", "Si", "Ge", "Ge", "Si", "Ge", "Si", "Si", "Ge", "Si", "Ge", "Si", "Ge", "Si", "Ge", "Ge", "Si", "Ge", "Si", "Si", "Ge", "Si", "Ge", "Ge", "Si", "Ge", "Si", "Ge", "Ge", "Ge", "Si", "Si", "Ge", "Ge", "Ge", "H", "H", "H", "H", "Cl", "Cl", "H", "H", "Cl", "Si", "Si", "Si", "Ge", "Si", "Si", "H", "H", "H", "H", "H", "H", "Cl"], "positions": [[8.3, 5.533, 2.959], [0.0, 8.3, 2.959], [8.3, 0.0, 2.959], [0.0, 2.767, 2.959], [2.767, 5.533, 2.959], [5.533, 8.3, 2.959], [2.767, 0.0, 2.959], [5.533, 2.767, 2.959], [9.683, 4.15, 4.343], [1.383, 6.917, 4.343], [9.683, 9.683, 4.343], [1.383, 1.383, 4.343], [4.15, 4.15, 4.343], [6.917, 6.917, 4.343], [4.15, 9.683, 4.343], [6.917, 1.383, 4.343], [7.483, 4.721, 2.046], [9.133, 6.326, 2.044], [0.831, 9.102, 2.049], [10.237, 7.505, 2.044], [7.467, 10.225, 2.018], [9.121, 0.841, 2.006], [10.257, 1.954, 2.036], [0.807, 3.582, 2.037], [3.584, 6.371, 2.0], [1.93, 4.685, 2.029], [6.342, 9.119, 2.042], [4.724, 7.488, 2.036], [1.928, 10.234, 2.017], [3.598, 0.842, 2.015], [6.372, 3.599, 2.017], [4.704, 1.916, 2.021], [0.039, 5.514, 5.704], [2.724, 8.301, 5.743], [11.088, 0.024, 5.752], [2.747, 2.798, 5.676], [5.559, 5.508, 5.72], [8.253, 8.288, 5.686], [5.541, 11.066, 5.718], [8.316, 2.767, 5.794], [1.373, 4.119, 7.088], [4.155, 6.909, 7.132], [1.382, 9.7, 7.132], [4.148, 1.41, 7.054], [6.941, 4.175, 7.149], [9.628, 6.868, 7.023], [6.899, 9.671, 7.131], [9.732, 1.403, 7.151], [2.724, 5.514, 8.526], [5.492, 8.291, 8.535], [2.782, 11.082, 8.421], [5.554, 2.803, 8.514], [8.266, 5.556, 8.503], [10.983, 8.292, 8.422], [8.375, 11.074, 8.527], [0.049, 2.742, 8.495], [4.158, 4.175, 9.97], [4.04, 9.664, 9.806], [7.004, 1.448, 9.917], [9.718, 4.184, 9.84], [1.315, 6.982, 9.898], [1.405, 1.3, 9.838], [2.503, 2.919, 13.484], [8.516, 2.698, 11.303], [2.229, 8.855, 11.132], [3.025, 2.41, 11.217], [4.881, 10.447, 10.738], [4.131, 1.345, 11.417], [6.175, 0.584, 10.874], [12.298, 4.352, 11.52], [3.642, 1.703, 14.672], [2.983, 4.853, 13.951], [9.526, 1.694, 11.89], [2.629, 8.498, 12.576], [0.55, 2.61, 13.993], [6.893, 6.93, 9.85], [9.735, 9.666, 9.902], [5.45, 5.726, 11.249], [8.109, 8.494, 11.198], [11.263, 5.364, 11.187], [0.482, 10.581, 11.082], [8.67, 7.857, 12.47], [7.076, 9.551, 11.639], [4.512, 6.723, 11.833], [6.165, 5.053, 12.362], [7.833, 3.433, 12.464], [0.152, 10.955, 12.483], [10.525, 5.986, 13.005]], "held_atoms": [0, 1, 2, 3, 4, 5, 6, 7, 8, 9, 10, 11, 12, 13, 14, 15, 16, 17, 18, 19, 20, 21, 22, 23, 24, 25, 26, 27, 28, 29, 30, 31], "kicked_atoms": [73], "direction_of_the_kick": [0, 0, 1], "moves_of_over_0.2_Å_by_the_end_of_the_trial_at_3.337_eV": {"H 73": [-0.57, 0.54, 2.84]}}, "run_times": ["r²SCAN relaxation in VASP (88 atoms): 449 s on 32 vCPUs (Intel Xeon).", "single point in VASP (r²SCAN), 6 runs (87 to 88 atoms): 150 to 401 s each on 32 vCPUs (AMD EPYC, Intel Xeon).", "single points of a free atom or molecule in VASP, in several spin states (r²SCAN) (1 atoms): 19 s on 16 vCPUs (Intel Xeon).", "a leg of a r²SCAN trajectory in VASP, 4 runs (88 atoms): 1,194 to 4,657 s each on 32 vCPUs (AMD EPYC, Intel Xeon).", "single points in VASP (r²SCAN, r²SCAN+rVV10, PBEsol, RPBE), 2 runs (87 to 88 atoms): 243 to 621 s each on 32 vCPUs (AMD EPYC, Intel Xeon).", "single points of a free atom or molecule in VASP, in several spin states (r²SCAN, r²SCAN+rVV10, PBEsol, RPBE) (1 atoms): 44 s on 16 vCPUs (Intel Xeon).", "r²SCAN single point in VASP, with Bader's charges by critic2 (88 atoms): 169 s on 32 vCPUs (AMD EPYC).", "single points in VASP (r²SCAN, HSE06), 2 runs (87 to 88 atoms): 1,438 to 2,555 s each on 32 vCPUs (AMD EPYC).", "single points of a free atom or molecule in VASP, in several spin states (r²SCAN, HSE06) (1 atoms): 64 s on 16 vCPUs (AMD EPYC)."]}